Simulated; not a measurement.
{"formula": "BaPdS2", "space_group": "Cmcm", "property": "point defect", "of": {"defect": "F on S's site"}, "method": {"name": "HSE06 supercell at one k-point, with the atoms held where r²SCAN+rVV10 left them after a search in PBEsol, and corrected for its size", "program": "VASP 6.6.1, with our DFT code for the band gap and the permittivities, and pydefect 0.10.1 for the correction", "known_error": "Twenty donors' levels were 0.13 eV from measured ones on average, but the eight deeper than 0.1 eV were 0.3 off and the worst 1.2."}, "notes": ["Charges from +1 to −1 were calculated, in a supercell of 48 atoms whose images lie 10.7 Å apart. There, at one mean-value k-point, away from Γ, VASP relaxed twelve defect structures with PBEsol, and then, with r²SCAN+rVV10, the best at each charge that the defect held. A relaxation stops, often at its first step in the second functional, once it is predicted to gain under 4 meV more in the first or 8 meV in the second, and that gain is counted. One that runs out of steps may have up to 50 meV left. The size correction (after Kumagai and Oba) uses a static permittivity of 10 to 27 by axis, from our DFT code's perturbation theory with r²SCAN. That functional gives this crystal a direct gap of only 0.32 eV, so the permittivity is a rough one, from a coarse k-mesh that avoids the points of high symmetry.", "Only the nearest neighbours are listed, so longer bonds may be left out."], "caution": "Some of these results are doubtful; see the notes after them.", "values": {"host_band_gap_eV": 1.19, "stable_charges": [1, 0, -1], "transition_levels": [{"charges": "+1/0", "above_valence_band_eV": 0.76, "below_conduction_band_eV": 0.44}, {"charges": "0/-1", "above_valence_band_eV": 0.86, "below_conduction_band_eV": 0.33}]}, "structure": {"cell": {"a": 6.782, "b": 10.663, "c": 5.6}, "sites": [["Ba", "4c", 0, 0.3496, 0.25], ["Pd", "4a", 0, 0, 0], ["S", "8g", 0.2374, 0.0965, 0.25]], "relaxed_in": "r²SCAN+rVV10", "starting_structure": "a calculated one from the Materials Project"}, "ground_state": {"method": "r²SCAN+rVV10", "program": "our DFT code", "energy_above_hull_meV_per_atom": 15, "magnetic_order": "none"}, "notes_on_the_results": {"notes": ["VASP then ran HSE06 on three of the defect's structures and on the perfect cell, with the atoms held. Those are the states that were stable in r²SCAN or might become so, and the hybrid hasn't tested any other charge. The valence-band top is the perfect cell's highest level, moved by r²SCAN's step from its k-point to the true top, and the gap of 1.2 eV is HSE06's by our DFT code.", "As the Fermi level rises through the gap, the defect's charge goes from +1 to 0, then −1. (+1/0) lies 0.76 eV above the valence-band top and 0.44 eV below the conduction-band bottom. (0/−1) lies 0.86 eV above the valence-band top and 0.33 eV below the conduction-band bottom.", "Counting from the valence-band top, the study from r²SCAN+rVV10's energies, in the same gap, has (+1/0) at 0.77 eV; (0/−1) at 0.81 eV.", "At a charge of +1, it has 1 Pd at 2.19 Å and 2 Ba at 2.66 to 2.70 Å, where S had 2 Pd at 2.37 Å and 4 Ba at 3.14 to 3.37 Å (of which 2 Ba are now 3.64 to 3.98 Å away and 1 Pd is now 3.21 Å away), and lies 0.8 Å off the site. At a charge of 0, with one unpaired electron and 85% of the atoms' spin on two Pd and two S, it has 3 Ba at 2.60 to 2.74 Å and 1 S at 3.16 Å, where S had 2 Pd at 2.37 Å and 4 Ba at 3.14 to 3.37 Å (of which 1 Ba is now 3.88 Å away and 2 Pd are now 3.47 Å away), and lies 1.2 Å off the site. At a charge of −1, it has 3 Ba at 2.59 to 2.71 Å and 1 S at 3.12 Å, where S had 2 Pd at 2.37 Å and 4 Ba at 3.14 to 3.37 Å (of which 1 Ba is now 3.91 Å away and 2 Pd are now 3.61 Å away), and lies 1.3 Å off the site.", "Not every starting structure settled in the search for a distortion that traps an electron at a charge of +1, so a lower state at a charge of 0 may have been missed.", "The charge 0 is stable by only 0.05 eV, which is within this method's error, so it may not be stable at all.", "The remaining notes are on the crystal's structure and ground state.", "In r²SCAN+rVV10, a gap as narrow as this crystal's is often half the real one, or less."]}, "run_times": {"this_property": ["Our DFT code, r²SCAN single point, 2 runs (8 atoms): 9 s (48 k-points) and 11 s (192 k-points) on 4 vCPUs (AMD EPYC).", "Our DFT code, r²SCAN single point with band energies, 3 runs (8 atoms): from 6 s (105 k-points, bands at 4 k-points) to 20 s (120 k-points, bands at 108 k-points) on 4 vCPUs (AMD EPYC), summing to 37 s.", "Our DFT code, HSE06 single point with band energies (8 atoms, 105 k-points, bands at 1 k-point): 78 s on 16 vCPUs (AMD EPYC).", "Our DFT code, r²SCAN DFPT permittivity and Born charges with their ground state (8 atoms, 48 k-points): 3.3 min on 4 vCPUs (AMD EPYC).", "Our DFT code, r²SCAN DFPT Γ-point phonons with their ground state (8 atoms, 48 k-points): 5.0 min on 16 vCPUs (AMD EPYC).", "pydefect, finite-size charge corrections, 18 runs: 2 to 3 s each on 4 vCPUs, summing to 43 s.", "Its runs, timed or not, include those on the perfect crystal, and the semilocal search for the defect's structures."]}}